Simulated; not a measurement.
{"formula": "Ta8Tc", "space_group": "I4/mmm", "property": "electric field gradients and quadrupole couplings", "method": {"name": "r²SCAN", "program": "dft", "known_error": "In our tests on 74 crystals, 83 quadrupole couplings of various elements lay typically 10% from the measured ones, and within 25% four times in five, though small ones can be far off."}, "notes": ["The gradients are for atoms at rest. Vzz is the tensor's principal value of largest size. A coupling is the size of eQVzz/h, for the isotope's tabulated quadrupole moment Q (Stone, IAEA, INDC(NDS)-0833, 2021). A site's number counts its element's sites in the structure's order.", "Spin–orbit coupling is left out, which can move the gradients at and beside Ta. In our tests it moved some heavy elements' by next to nothing, and Bi's in Bi₂Se₃ by over half."], "caution": "Some of these results are doubtful; see the notes after them.", "values": {"sites": {"Ta1": {"Vzz_1e21_V_per_m2": -2.9, "asymmetry": 0.58, "Vzz_axis": "at right angles to c", "isotope": "181Ta", "quadrupole_coupling_size_MHz": 222, "highest_NQR_line_MHz": 45.9}, "Ta2": {"Vzz_1e21_V_per_m2": -4.06, "asymmetry": 0.28, "Vzz_axis": "along c", "isotope": "181Ta", "quadrupole_coupling_size_MHz": 311, "highest_NQR_line_MHz": 66.2}, "Tc": {"Vzz_1e21_V_per_m2": 2.99, "asymmetry": 0.0, "isotope": "99Tc", "quadrupole_coupling_size_MHz": 9.32, "highest_NQR_line_MHz": 1.55}}}, "structure": {"cell": {"a": 9.866, "c": 3.246}, "sites": [["Ta", "8h", 0.3381, 0.3381, 0], ["Ta", "8i", 0.3346, 0, 0], ["Tc", "2a", 0, 0, 0]], "relaxed_in": "r²SCAN", "starting_structure": "a calculated one from the Alexandria database"}, "ground_state": {"method": "r²SCAN", "program": "dft", "energy_above_hull_meV_per_atom": 25, "magnetic_order": "none"}, "notes_on_the_results": {"notes": ["By Löwdin's projections, Ta1's d orbitals hold 4.06 electrons, and dxy + dx²−y² − (dxz + dyz)/2 − dz² is +0.08, with z along the axis of Vzz; Ta2's d orbitals hold 4.17 electrons, and dxy + dx²−y² − (dxz + dyz)/2 − dz² is 0.00, with z along the axis of Vzz. These counts move charge from anions to cations, so they compare only between sites with like neighbours, and to about 0.03 electron. A positive imbalance makes Vzz more positive, but uneven p orbitals, which aren't counted, often outweigh it.", "At Tc, a coarser mesh of k-points may change the gradient by up to a quarter, or by 0.04 × 10²¹ V/m² where it is small."]}, "run_times": {"this_property": ["r²SCAN single point with electric field gradients (9 atoms, 2,592 k-points): 39 s on 16 vCPUs (Intel Xeon).", "r²SCAN single point with electric field gradients (9 atoms, 1,280 k-points): 41 s on 4 vCPUs (Intel Xeon).", "r²SCAN single point (9 atoms, 648 k-points): 29 s on 4 vCPUs (Intel Xeon).", "Together these used 15 vCPU-minutes."]}}